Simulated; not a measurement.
{"fragment": "CH3CHI", "formula": "C2H4I", "covered_by": "cymene*, 1 in the cell, or 0.6 a nm²", "abbreviations": {"cymene": "p-cymene, C10H14"}, "face": "Ru(0001)", "about": "Part of a network of reactions for the thermal atomic layer deposition of Ru on itself. The slab was cut from the crystal at rev-vdW-DF2's lattice (a = 2.711, c = 4.276 Å), and is 6.4 Å thick, with its lowest 50% of atoms held. In rev-vdW-DF2's tests of this slab with Cl, CO and an adatom, a finer k-mesh than the energies' moved an energy of adsorption by up to 0.01 eV (0.5%), a wider cell (where the site was the same) by 0.01 eV (0.6%), and more held layers by 0.07 eV (3.3%), where the percentages are of those energies' mean size.", "method": "Plane-wave PAW DFT in our DFT code. rev-vdW-DF2 made the structures and vibrations, from starts that learned potentials proposed, and r²SCAN+rVV10, optB88-vdW and RPBE are single points on those structures. optB88-vdW is close kin to rev-vdW-DF2, so their agreement shows little. RPBE has no dispersion, so it binds large fragments too weakly, to the slab and to each other. A star marks what is adsorbed. Energies are electronic, with no zero-point energy unless they say so. PET-MAD ran with D3 dispersion. The slab is Ru100, with its lowest 50 atoms held, in a cell of 1.59 nm² by 25 Å, with a dipole correction. Its k-mesh is 2×2 shifted for structures and 3×3 shifted for energies, which are extrapolated from a Gaussian smearing of 0.2 eV. Each energy had a search for lower electronic states. rev-vdW-DF2's also tested for a magnet, and the other methods have spin only where it found one. In a bond or a structure the slab's atoms are marked (s) and the layer's (l), and z is from the slab's highest atom under the layer alone. Atoms count as bonded within 1.22 times the sum of their covalent radii plus 0.1 Å, and hollows of different stacking aren't told apart. Wavenumbers are with the slab held still, so by the reduced mass the stretch of a bond to one of its atoms is too low, by up to about half where that atom is much the lighter. The layer is held still too, so the stretch of a heavy atom's bond to one of its light atoms can be several times too low. The layer's copies are spectators, and whatever the equation names is added to them. Every structure has that same count, which stay whole on the slab but are arranged anew, and its energy is taken against the layer alone, as its own search arranged it, which needn't be the lowest way. What is added can squeeze the spectators into the rest of a small cell, which can cost more than on a wide face at this coverage. Only a metal atom that is added, bare or in a complex, may bond to spectators, and not if one of its ligands is their like. Any other bond to one counts as another species, and so as another step. Whether such a layer would form, or last at a process's temperature, isn't tested here.", "the_layer_alone_in_rev-vdW-DF2": {"copies_by_their_bonds": {"C to 1 Ru (×5); H to 1 Ru": 1}}, "known_errors": ["Against 9 binding energies of H, O and small molecules on Ru, Rh and Ir, derived from measurements, the mean absolute error was 0.33 eV (29% of the mean size) in rev-vdW-DF2, 0.49 (43%) in r²SCAN+rVV10, 0.33 (29%) in optB88-vdW and 0.29 (25%) in RPBE. In rev-vdW-DF2, all of them were too strong. RPBE's error is mostly that of NH₃ and two alkanes, which it binds too weakly or not at all. In rev-vdW-DF2, 7 differences between them of over 0.2 eV (0.61 on average) were 25% off, and 100% had the right sign. So rev-vdW-DF2 missed our pass mark (0.2 eV and 25%, with differences under 50% off and 85% right in sign). Trends between faces are barely tested. No measured case had a halogen, a precursor or a large ligand, or was on Mo or a compound.", "That check is of clean faces. Among spectators only two values were checked, water's binding among O on Ru and CO's barrier to burning among O on Rh (with 0.44 of a layer, against the measured 0.5), and the mean absolute error was 0.18 eV (20% of the mean size) in rev-vdW-DF2, 0.33 (37%) in r²SCAN+rVV10, 0.18 (21%) in optB88-vdW and 0.27 (30%) in RPBE. These are too few for a pass.", "A lower arrangement may exist. A fragment that is no step's reactant has seldom had such a start.", "Of 161 random states and tops on covered faces, a search twice as long from another seed found one lower by over 0.1 eV for 29 (18%), by 1.12 eV at most, and only a higher one for 25. It found one for 1 of the 2 that had none.", "In 14 random cases with no spin in the narrower cells, VASP's r²SCAN+rVV10 gave the saddles' heights over their two ends within 0.008 eV of this program's on average (1.0% of their mean size), and 0.04 eV at worst."], "search": "The learned potential PET-MAD relaxed 73 starts, and then 32 changes to the lowest. Some were set aside, as it broke up (41 starts). Another learned potential relaxed the lowest again. DFT relaxed 4 of the proposed structures.", "reaction": "2 CH4(g) + HI(g) → CH3CHI* + 2.5 H2(g)", "its_energy_eV": {"covered": {"rev-vdW-DF2": 1.96, "r²SCAN+rVV10": 2.04, "optB88-vdW": 1.94, "RPBE": 3.36, "range": "1.42 eV, 61% of their mean size (0.10 eV without RPBE)", "signs": "agree"}, "clean": {"rev-vdW-DF2": 1.88, "r²SCAN+rVV10": 1.93, "optB88-vdW": 2.0, "RPBE": 3.33}}, "rise_from_the_clean_face_eV": {"rev-vdW-DF2": 0.07, "r²SCAN+rVV10": 0.11, "optB88-vdW": -0.06, "RPBE": 0.03, "range": "0.17 eV, of values near zero (0.17 eV without RPBE)", "signs": "differ"}, "in_rev-vdW-DF2": {"bonded": "H to 1 Ru; I to 3 Ru", "bonded_on_the_clean_face": "C to 1 Ru; H to 1 Ru (×2); I to 3 Ru", "bonds_to_the_slab_Å": {"H2–Ru(s)": [1.96], "I7–Ru(s)": [2.73, 2.77, 3.08]}, "own_bonds_Å": {"C1–H2": 1.22, "C1–H3": 1.1, "C1–H4": 1.1, "C1–C5": 1.44, "C5–H6": 1.1, "C5–I7": 2.15}, "bader_charge_e": -0.07, "bader_charges_e": {"C1": -0.02, "H2": -0.03, "H3": 0.04, "H4": 0.02, "C5": -0.31, "H6": 0.03, "I7": 0.19}, "work_function_eV": {"the_layer_alone": 4.25, "with_it": 4.14}, "wavenumbers_cm-1": "49 58 80 102 137 166 270 385 442 581 852 933 1056 1148 1158 1302 1388 1722 2931 2991 3027", "to_the_nearest_spectators_Å": ["I7–H(l) 3.36"], "structure_Å": "C1 0.00 0.00 2.91; H2 -0.16 0.57 1.84; H3 0.63 0.72 3.46; H4 0.60 -0.88 2.63; C5 -1.25 -0.28 3.55; H6 -1.82 0.53 4.02; I7 -2.63 -1.38 2.32; Ru(s) -0.15 0.08 -0.06; Ru(s) -4.32 -2.33 -0.07; Ru(s) -2.92 0.06 -0.03; Ru(s) -1.56 -2.30 -0.02; H(l) -0.58 -3.38 4.07"}, "notes": ["Some of the clean face's values are from a cell of another width."], "doubts": ["Some of these results are doubtful; see the notes after them."], "notes_on_the_results": {"doubts": ["In rev-vdW-DF2 1 of 3 starts of CH3CHI* on the clean face didn't stay as they were. The lowest of those became CH3CH* + I*, 3.35 eV below the given state, which may be short-lived."]}, "run_times": ["a search for a fragment's layers with the learned potential PET-MAD (244 atoms): 3,726 s on 16 vCPUs (AMD EPYC).", "anneals by molecular dynamics, and relaxations with a learned potential, and not DFT (124 atoms): 136 s on one shared H100.", "relaxations with a learned potential, and not DFT, 2 runs (124 to 131 atoms): 2 s each on one shared H100.", "rev-vdW-DF2 relaxation of a slab in our DFT code, 9 runs (124 to 131 atoms): 252 to 632 s each on 16 vCPUs (AMD EPYC).", "a run of our DFT code that needed more memory (124 atoms): 637 s on 16 vCPUs (AMD EPYC).", "rev-vdW-DF2 single point on a slab in our DFT code, with a search for lower electronic states (124 atoms): 344 s on 32 vCPUs (AMD EPYC).", "a search for a fragment's poses with the learned potential PET-MAD (107 atoms): 808 s on 16 vCPUs (AMD EPYC).", "a search for a fragment's poses among spectators with the learned potential PET-MAD (131 atoms): 789 s on 16 vCPUs (AMD EPYC).", "r²SCAN+rVV10 single point on a slab in our DFT code, with a search for lower electronic states, 2 runs (124 to 131 atoms): 345 to 654 s each on 16 vCPUs (AMD EPYC, Intel Xeon).", "optB88-vdW single point on a slab in our DFT code, with a search for lower electronic states, 2 runs (124 to 131 atoms): 95 to 303 s each on 16 vCPUs (AMD EPYC, Intel Xeon).", "RPBE single point on a slab in our DFT code, with a search for lower electronic states, 2 runs (124 to 131 atoms): 77 to 95 s each on 16 vCPUs (AMD EPYC).", "rev-vdW-DF2 single point on a slab in our DFT code, with a search for lower electronic states, 2 runs (124 to 131 atoms): 85 to 952 s each on 16 vCPUs (AMD EPYC).", "rev-vdW-DF2 force constants of an adsorbate by finite differences in our DFT code, 2 runs (131 atoms): 799 to 1,163 s each on 16 vCPUs (Intel Xeon)."]}